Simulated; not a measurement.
{"material": "amorphous Ti₀.₉Zn₀.₁O₁.₃₈N₀.₃₅ on GaN", "family": "amorphous insulators on GaN and silicon carbide", "design": {"channel": "GaN", "host": "Ti", "guest": "Zn", "share": 0.1, "nitrogen": 0.2}, "what": "one cell of amorphous Ti₀.₉Zn₀.₁O₁.₃₈N₀.₃₅", "formula": "Ti36Zn4N14O55", "method": "Quenched from the melt with the learned potential PET-MAD, which also gave the vibrations, and relaxed with its cell in r²SCAN (our DFT code). The gap with vibrations is from one snapshot, so its difference from the gap at rest is noisy. A gap is at Γ. It passes over one filled level for every 20 anions, and up to as many empty ones that are spread over fewer than ten atoms. The optical permittivity is from r²SCAN in VASP.", "check_against_measurements": {"summary": "Barriers for holes were compared with 18 photoemission values from three groups, mostly of simple oxides on GaN. A change of insulator within one group's values was 0.63 eV off, against 1.03 eV for predicting no change, but among the metal oxides alone it was hardly better than predicting no change. Barriers for electrons failed the same check (1.6 eV off, no better than no change), and oxynitrides, the interface's own dipole and the other properties are unchecked.", "properties": {"barrier for holes": {"bar": "missed, with an error in a change of 0.63 eV, where 0.5 was allowed and predicting no change gives 1.03", "least_change_taken_as_resolved": "0.65 eV"}}, "failed": {"barrier for electrons": "an error in a change of 1.63 eV, against a bar of 0.50 and 1.60 for predicting no change"}}, "known_limit": "Against 12 measured cases on GaN and SiC, ten of this method's conduction edges were within about 0.8 eV, as often high as low. MgO's was about 3 eV too low, and that of an oxide of Al and Ti 1.5 eV too high. So a change in the barrier for electrons between insulators was no better than predicting none.", "caveats": ["By our own rule, a cell is partly crystallised if its cations' strongest Bragg peak is over half a perfect crystal's. Glassy ones have 0.15 to 0.4 of it, and some lie between.", "The hybrid's gaps of these glasses can miss those of real films by about 2 eV either way. Silica's is 9.9 eV against a measured 8.9 (Afanas'ev and Stesmans, 2000), and MgO's barriers on GaN are 2.3 eV for holes and 0.1 for electrons, against a measured 1.2 and 2.8 (Supardan and colleagues, 2019)."], "quench_ps": 13.8, "partly_crystallised": false, "gap_ev": {"r2scan": 2.466, "hse06": 3.485, "dielectric_dependent_pbe0": 3.591, "dielectric_dependent_pbe0_with_vibrations": 3.511}, "cations": {"Ti": {"anions_around": 5.556, "median_bond_angstrom": 1.967}, "Zn": {"anions_around": 4.25, "median_bond_angstrom": 1.991}}, "largest_force_left_ev_angstrom": 0.045, "structure_from_learned_potential": {"lattice_angstrom": [[11.058, 0.0, 0.0], [0.0, 11.058, 0.0], [0.0, 0.0, 11.058]], "sites_fractional": [["Ti", 0.7374, 0.5064, 0.1889], ["O", 0.411, 0.1938, 0.4917], ["Ti", 0.8699, 0.6645, 0.6482], ["O", 0.1105, 0.2938, 0.3661], ["O", 0.2999, 0.833, 0.934], ["O", 0.9326, 0.6084, 0.8077], ["O", 0.3366, 0.0343, 0.8817], ["O", 0.2202, 0.0938, 0.4043], ["O", 0.4875, 0.1679, 0.7194], ["Ti", 0.2464, 0.5542, 0.3236], ["O", 0.0161, 0.4061, 0.0455], ["O", 0.7197, 0.2349, 0.9637], ["O", 0.38, 0.655, 0.2624], ["O", 0.0886, 0.7958, 0.8445], ["Ti", 0.6442, 0.4177, 0.6807], ["Ti", 0.212, 0.9198, 0.7989], ["O", 0.2257, 0.2942, 0.5782], ["O", 0.2836, 0.2639, 0.8008], ["Ti", 0.873, 0.3029, 0.0439], ["Ti", 0.4162, 0.8821, 0.6314], ["Zn", 0.1125, 0.8753, 0.3044], ["O", 0.7788, 0.9646, 0.8725], ["O", 0.1757, 0.1711, 0.0266], ["O", 0.5717, 0.0525, 0.948], ["O", 0.761, 0.5322, 0.6646], ["O", 0.5365, 0.8843, 0.7688], ["O", 0.8728, 0.823, 0.7297], ["Ti", 0.2763, 0.2741, 0.3973], ["O", 0.7797, 0.9085, 0.3815], ["Ti", 0.7175, 0.8991, 0.7147], ["O", 0.7352, 0.9407, 0.1384], ["O", 0.2746, 0.031, 0.6512], ["N", 0.4586, 0.0347, 0.2654], ["O", 0.5718, 0.6151, 0.4228], ["Ti", 0.8111, 0.0445, 0.4681], ["Ti", 0.1656, 0.8, 0.0318], ["Ti", 0.7036, 0.2703, 0.3171], ["O", 0.6541, 0.1091, 0.4108], ["O", 0.2728, 0.5639, 0.7321], ["O", 0.0877, 0.8783, 0.4875], ["O", 0.6879, 0.2511, 0.7172], ["Ti", 0.4444, 0.7352, 0.3977], ["O", 0.2191, 0.8392, 0.1721], ["Ti", 0.9796, 0.636, 0.3466], ["Zn", 0.2041, 0.3997, 0.7118], ["N", 0.4524, 0.2596, 0.0171], ["N", 0.9019, 0.1272, 0.0081], ["O", 0.3407, 0.4994, 0.9746], ["N", 0.1047, 0.6351, 0.0062], ["Ti", 0.1075, 0.6321, 0.7787], ["Ti", 0.3306, 0.1851, 0.6519], ["N", 0.4998, 0.4711, 0.6015], ["Ti", 0.1709, 0.4867, 0.0035], ["Ti", 0.4854, 0.432, 0.9919], ["Ti", 0.9241, 0.5856, 0.9758], ["N", 0.1992, 0.4697, 0.1846], ["O", 0.3551, 0.4291, 0.3885], ["Ti", 0.59, 0.2354, 0.8601], ["Ti", 0.5385, 0.4376, 0.4277], ["O", 0.3374, 0.8655, 0.4542], ["Ti", 0.6268, 0.9913, 0.2794], ["N", 0.8567, 0.7305, 0.0134], ["O", 0.4973, 0.0013, 0.5453], ["Ti", 0.1718, 0.7502, 0.5372], ["Ti", 0.4709, 0.1947, 0.1893], ["N", 0.0595, 0.0086, 0.7749], ["N", 0.0496, 0.6569, 0.6188], ["O", 0.4834, 0.74, 0.5879], ["Ti", 0.3735, 0.0299, 0.4125], ["Ti", 0.0221, 0.1543, 0.3517], ["O", 0.7145, 0.7727, 0.5901], ["O", 0.0794, 0.5011, 0.379], ["Ti", 0.0525, 0.406, 0.2315], ["O", 0.0482, 0.9312, 0.0189], ["O", 0.9978, 0.2405, 0.1864], ["O", 0.638, 0.3124, 0.5129], ["Ti", 0.9574, 0.9164, 0.8615], ["Ti", 0.5984, 0.1542, 0.5857], ["Zn", 0.0879, 0.0095, 0.6027], ["Ti", 0.0424, 0.0931, 0.0888], ["Ti", 0.6973, 0.7393, 0.4215], ["Ti", 0.311, 0.1851, 0.9409], ["O", 0.9634, 0.7759, 0.2483], ["O", 0.9212, 0.5312, 0.2235], ["N", 0.6931, 0.4453, 0.3368], ["O", 0.3197, 0.2352, 0.2432], ["Ti", 0.4717, 0.9144, 0.9259], ["O", 0.5318, 0.3012, 0.3007], ["N", 0.2651, 0.8047, 0.6819], ["Ti", 0.7369, 0.0621, 0.0111], ["N", 0.7311, 0.0355, 0.6205], ["N", 0.5676, 0.8302, 0.3404], ["O", 0.6483, 0.1416, 0.1808], ["O", 0.5756, 0.5216, 0.1091], ["Ti", 0.8243, 0.7929, 0.1574], ["O", 0.8518, 0.1875, 0.3634], ["O", 0.8603, 0.6588, 0.4608], ["O", 0.0365, 0.0259, 0.2482], ["O", 0.5242, 0.8097, 0.0308], ["Zn", 0.5026, 0.6811, 0.1381], ["O", 0.7832, 0.329, 0.1776], ["O", 0.1464, 0.6995, 0.3615], ["Ti", 0.395, 0.5989, 0.6305], ["O", 0.3068, 0.6259, 0.4932], ["O", 0.8043, 0.4693, 0.0085], ["O", 0.9749, 0.0849, 0.5007], ["O", 0.1098, 0.4634, 0.8394], ["O", 0.7303, 0.6785, 0.2413], ["N", 0.5665, 0.4041, 0.8438]]}, "structure_after_r2scan": {"lattice_angstrom": [[10.962, -0.228, -0.016], [-0.228, 11.202, -0.109], [-0.016, -0.109, 11.0]], "sites_fractional": [["Ti", 0.7371, 0.5044, 0.186], ["O", 0.4117, 0.1958, 0.4894], ["Ti", 0.8714, 0.6641, 0.6478], ["O", 0.1202, 0.3007, 0.368], ["O", 0.2965, 0.835, 0.9383], ["O", 0.9304, 0.6011, 0.8118], ["O", 0.3367, 0.0312, 0.8747], ["O", 0.2131, 0.0967, 0.3973], ["O", 0.4871, 0.1709, 0.7187], ["Ti", 0.2446, 0.5568, 0.3238], ["O", 0.0111, 0.4004, 0.0411], ["O", 0.7207, 0.232, 0.9656], ["O", 0.3721, 0.6555, 0.2583], ["O", 0.0866, 0.793, 0.8465], ["Ti", 0.6424, 0.4176, 0.6797], ["Ti", 0.2083, 0.9186, 0.8009], ["O", 0.2365, 0.3025, 0.5766], ["O", 0.2803, 0.2613, 0.802], ["Ti", 0.8694, 0.2964, 0.0464], ["Ti", 0.4168, 0.8842, 0.6262], ["Zn", 0.1089, 0.8807, 0.3086], ["O", 0.7778, 0.9591, 0.8739], ["O", 0.1791, 0.1661, 0.0273], ["O", 0.5676, 0.0483, 0.9507], ["O", 0.7587, 0.5343, 0.6603], ["O", 0.5361, 0.8842, 0.7652], ["O", 0.8673, 0.8155, 0.7318], ["Ti", 0.2855, 0.2807, 0.3949], ["O", 0.7756, 0.9141, 0.383], ["Ti", 0.7142, 0.9018, 0.7168], ["O", 0.7333, 0.9345, 0.1379], ["O", 0.2689, 0.038, 0.6384], ["N", 0.4591, 0.0362, 0.2708], ["O", 0.5685, 0.6189, 0.415], ["Ti", 0.8143, 0.0504, 0.473], ["Ti", 0.159, 0.8002, 0.0327], ["Ti", 0.7136, 0.2747, 0.33], ["O", 0.6586, 0.113, 0.4142], ["O", 0.2757, 0.5716, 0.7331], ["O", 0.0836, 0.8719, 0.4874], ["O", 0.6919, 0.2558, 0.7184], ["Ti", 0.4421, 0.7381, 0.3921], ["O", 0.2121, 0.8437, 0.1742], ["Ti", 0.9756, 0.6365, 0.3421], ["Zn", 0.2141, 0.4017, 0.7155], ["N", 0.4578, 0.2571, 0.015], ["N", 0.8967, 0.125, 0.0165], ["O", 0.3375, 0.4829, 0.9703], ["N", 0.1079, 0.6296, 0.9985], ["Ti", 0.1029, 0.6246, 0.7877], ["Ti", 0.3295, 0.1889, 0.6494], ["N", 0.5002, 0.4741, 0.5994], ["Ti", 0.1686, 0.4805, 0.0033], ["Ti", 0.485, 0.4281, 0.9949], ["Ti", 0.9206, 0.5828, 0.9811], ["N", 0.1937, 0.4673, 0.1838], ["O", 0.3625, 0.4335, 0.3801], ["Ti", 0.5922, 0.238, 0.8587], ["Ti", 0.5456, 0.4435, 0.4246], ["O", 0.3372, 0.8656, 0.4493], ["Ti", 0.6284, 0.9909, 0.2808], ["N", 0.8635, 0.7306, 0.011], ["O", 0.4958, 0.0072, 0.5429], ["Ti", 0.1684, 0.7482, 0.5376], ["Ti", 0.4758, 0.1913, 0.1893], ["N", 0.0584, 0.0018, 0.778], ["N", 0.0474, 0.6554, 0.6229], ["O", 0.4788, 0.7432, 0.5793], ["Ti", 0.3669, 0.0334, 0.4136], ["Ti", 0.0338, 0.1558, 0.3554], ["O", 0.7075, 0.7789, 0.5846], ["O", 0.0663, 0.5006, 0.3775], ["Ti", 0.0465, 0.4046, 0.2328], ["O", 0.0442, 0.931, 0.0206], ["O", 0.0064, 0.2377, 0.1903], ["O", 0.6383, 0.3155, 0.5163], ["Ti", 0.9535, 0.9078, 0.864], ["Ti", 0.6013, 0.1565, 0.5862], ["Zn", 0.086, 0.0036, 0.6042], ["Ti", 0.0412, 0.0916, 0.092], ["Ti", 0.7016, 0.7442, 0.4223], ["Ti", 0.3126, 0.1803, 0.9375], ["O", 0.9613, 0.7782, 0.2513], ["O", 0.9234, 0.5398, 0.2088], ["N", 0.7052, 0.4481, 0.3454], ["O", 0.3266, 0.2328, 0.2395], ["Ti", 0.469, 0.9076, 0.9267], ["O", 0.5425, 0.2995, 0.299], ["N", 0.2646, 0.814, 0.679], ["Ti", 0.7308, 0.0593, 0.0177], ["N", 0.7308, 0.0382, 0.6244], ["N", 0.5669, 0.8244, 0.322], ["O", 0.6544, 0.1331, 0.18], ["O", 0.5731, 0.5211, 0.1172], ["Ti", 0.8257, 0.795, 0.1551], ["O", 0.8606, 0.1943, 0.3743], ["O", 0.8559, 0.6642, 0.4587], ["O", 0.0303, 0.0257, 0.2491], ["O", 0.5239, 0.8047, 0.0263], ["Zn", 0.5259, 0.6935, 0.1563], ["O", 0.7929, 0.3307, 0.1877], ["O", 0.1444, 0.6972, 0.3589], ["Ti", 0.3959, 0.5991, 0.6251], ["O", 0.2977, 0.6221, 0.4928], ["O", 0.7958, 0.4672, 0.0143], ["O", 0.9803, 0.0854, 0.5045], ["O", 0.1089, 0.4588, 0.8357], ["O", 0.7304, 0.6768, 0.2326], ["N", 0.5685, 0.4033, 0.8459]]}, "run_times": ["r²SCAN and HSE06 on the channel's crystal in our DFT code (4 atoms): 11 s on 16 vCPUs (Intel Xeon).", "melt, quench and vibrations of the glass with PET-MAD, 6 runs (109 atoms): 2,944 to 3,206 s each on 4 vCPUs (AMD EPYC).", "r²SCAN relaxation of the glass in our DFT code, 6 runs (109 atoms): 180 to 364 s each on 16 vCPUs (AMD EPYC).", "levels of the glass in our DFT code, once with HSE06 and twice with dielectric-dependent PBE0, 6 runs (109 atoms): 330 to 1,039 s each on 16 vCPUs (AMD EPYC, Intel Xeon).", "melt and quench of the insulator on the channel with PET-MAD, 10 runs (291 atoms): 1,472 to 1,752 s each on 16 vCPUs (AMD EPYC).", "r²SCAN relaxation of the stack in our DFT code, 10 runs (381 atoms): 394 to 645 s each on 16 vCPUs (AMD EPYC, Intel Xeon)."]}